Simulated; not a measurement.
{"formula": "BaZnF4", "space_group": "Pnma", "property": "spin–orbit splittings at the band edges", "method": {"name": "r²SCAN with spin–orbit coupling", "program": "dft", "known_error": "In our tests on 11 semiconductors with no atom heavier than tellurium, r²SCAN's split-off energies were typically 5% under the measured ones (in Carrier and Wei, arXiv:cond-mat/0403409), while its gaps are usually too narrow, and its spin splittings have had only one test against measurement (Sakano et al., arXiv:1205.3005)."}, "notes": ["The bands, and so the gap, were made self-consistent with spin–orbit coupling, with no atom moved.", "The crystal has an inversion, which with time reversal keeps every level twofold, so no band's spins are split.", "Coordinates of k are in the reciprocal axes of the conventional cell.", "The remaining notes are on the crystal's structure and ground state.", "The gap of a halide in r²SCAN is typically 25 to 35% too narrow, by our tests."], "caution": "The crystal's structure or ground state is in some doubt; see the notes after the results.", "structure": {"cell": {"a": 5.763, "b": 4.24, "c": 14.493}, "sites": [["Ba", "4c", 0.2494, 0.25, 0.1029], ["Zn", "4c", 0.2823, 0.25, 0.8393], ["F", "4c", 0.0167, 0.25, 0.9267], ["F", "4c", 0.1054, 0.25, 0.7245], ["F", "4c", 0.2132, 0.25, 0.3306], ["F", "4c", 0.4928, 0.25, 0.9455]], "relaxed_in": "r²SCAN", "starting_structure": "a calculated one from the Open Quantum Materials Database"}, "values": {"r²SCAN_gap_without_the_coupling_eV": 5.34, "r²SCAN_gap_with_the_coupling_eV": 5.33, "valence_top_at": "near k = (0, 0.46, 0)", "conduction_bottom_at": "Γ", "valence_spin_splitting_meV": 0, "valence_spin_splitting_coefficient_α_eV_Å": 0, "conduction_spin_splitting_meV": 0, "conduction_spin_splitting_coefficient_α_eV_Å": 0}, "ground_state": {"method": "r²SCAN", "program": "dft", "energy_above_hull_meV_per_atom": 8, "magnetic_order": "none"}, "notes_on_the_results": {"notes": ["Without the coupling, neither edge is a threefold level that lies clear of the other bands, so no split-off energy is given.", "The remaining notes are on the crystal's structure and ground state.", "The crystal's relaxation began in space group P2_1/c with 24 atoms in the primitive cell, and ended within 0.03 Å of the higher symmetry of space group Pnma.", "Another structure of this formula, a measured one (COD 2104455) in space group Cmc2_1, lies 6 meV per atom below the crystal."]}, "run_times": {"this_property": ["r²SCAN+SOC single point with band energies (24 atoms, 24 k-points, with a search for the band edges over many further k-points): 32 s on 16 vCPUs (Intel Xeon)."]}}